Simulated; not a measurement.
{"formula": "Ca2GaMoO6", "space_group": "P2_1/c", "property": "surface energy and band edges", "of": {"face": "(1 0 -1)", "termination": "half a plane of O, with half a plane of O at 0.55 Å and O at 1.14 Å beneath it as cut"}, "method": {"name": "r²SCAN+U (U = 2.7 eV on Mo) on a slab", "program": "dft"}, "notes": ["The cut isn't flat, but goes round some atoms.", "The cut breaks 19.0 Ca–O (2.32 to 2.67 Å) and 9.5 Ga–O (1.96 to 2.04 Å) bonds per nm², for the two new faces together.", "In the slab, the orbitals that have a U started from the crystal's own filling. The free atoms were slightly shaken. The outer ions' other fillings weren't searched, and one may lie lower.", "The slab is bare and stoichiometric. A learned potential (PET-OMat) chose its cut and starting positions, from which r²SCAN+U relaxed it.", "The remaining notes are on the crystal's structure and ground state.", "The gap in r²SCAN+U may be too narrow, but a U on Mo or W can also open a gap in a crystal that is really a metal.", "r²SCAN+U can choose the wrong magnetic order, or give one to a crystal that really has none.", "A U can give moments to a compound with one d electron that really has none, as it does the metal SrVO₃, and VO₂, whose ions really pair."], "caution": "Some of these results are doubtful; see the notes after them.", "structure": {"cell": {"a": 5.38, "b": 5.474, "c": 9.424, "beta": 125.3}, "sites": [["Ca", "4e", 0.2562, 0.0472, 0.7467], ["Ga", "2a", 0, 0, 0], ["Mo", "2d", 0.5, 0, 0.5], ["O", "4e", 0.1617, 0.0236, 0.2466], ["O", "4e", 0.2493, 0.7101, 0.0469], ["O", "4e", 0.3453, 0.2156, 0.0412]], "relaxed_in": "r²SCAN+U (U = 2.7 eV on Mo)", "starting_structure": "a calculated one from the Alexandria database", "slab": {"atoms": 40, "thickness_A": 10.8, "surface_cell": {"a": 5.47, "b": 7.69, "gamma": 90.0}}}, "values": {"surface_energy_J_per_m2": null, "ionisation_energy_eV": null, "electron_affinity_eV": null}, "ground_state": {"method": "r²SCAN+U", "program": "dft", "energy_above_hull_meV_per_atom": 26, "magnetic_order": "ferromagnetic"}, "notes_on_the_results": {"notes": ["The slab, or the cell that it's set against, may not have kept the crystal's state of spins and orbitals. So its figures are unreliable, and none is given as a value."], "on_the_method": {"known_error": "None applies, since it gives no value."}}, "run_times": {"this_property": ["The learned potential PET-OMat, first guess at the structure, which DFT may not use (20 atoms): 11 s on 4 vCPUs (Intel Xeon).", "The learned potential PET-OMat, screening and relaxations of candidate slabs, 3 runs (at most 96 atoms): from 90 s (1 face) to 6.0 min (14 faces) on 16 vCPUs (AMD EPYC), summing to 9.6 min.", "r²SCAN+U relaxation in a fixed cell, 10 runs (spin-polarised): from 30 s (20 atoms, 60 k-points, 6 steps) to 6.6 min (60 atoms, 9 k-points, cell with vacuum, 14 steps) on 16 vCPUs, summing to 27 min.", "r²SCAN+U single point, 13 runs (spin-polarised): from 7 s (20 atoms, 4×4×4 k-mesh) to 3.1 min (60 atoms, 16 k-points, cell with vacuum) on 16 vCPUs, summing to 11 min.", "r²SCAN+U single point with band energies, 3 runs (60 atoms, spin-polarised, cell with vacuum): from 2.8 min (16 k-points, bands at 38 k-points) to 6.2 min (12 k-points, bands at 29 k-points) on 16 vCPUs, summing to 12 min.", "r²SCAN+U single point with band energies (20 atoms, 36 k-points, bands at 1 k-point, spin-polarised): 21 s on 4 vCPUs (Intel Xeon).", "HSE06 single point with band energies, 2 runs (20 atoms, 36 k-points, bands at 6 k-points, spin-polarised): 59 s to 2.3 min each on 16 vCPUs (AMD EPYC).", "PBEsol+U single point, 2 runs (20 atoms, 12 k-points, spin-polarised): 11 to 12 s each on 4 vCPUs (AMD EPYC).", "PBEsol+U search for the lowest filling of the orbitals (20 atoms, 12 k-points, spin-polarised, light settings): 2.1 min on 4 vCPUs (AMD EPYC).", "HSE06 single point, 2 runs (40 atoms, 9 k-points, spin-polarised, cell with vacuum): 23 to 45 min each on 16 vCPUs.", "Together these used 35 vCPU-hours.", "These runs were for 4 cuts of its faces together."]}}